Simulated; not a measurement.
{"formula": "HfTiIn2", "space_group": "P4/mmm", "property": "relaxed structure and formation energy", "method": {"name": "r²SCAN", "program": "dft", "known_error": "On alloys and other crystals with few anions or none in our tests, it missed measured formation enthalpies by 0.05 eV per atom and volumes by 1.5% on average. Its competing phases and elements may have used any of our builds. Put on one zero, their energies agreed within 0.13 meV per atom in nine of ten, but about one magnetic run in fifty ended in another state."}, "notes": ["A learned potential took the relaxation's first steps, and DFT finished it. No distortion of lower symmetry was looked for, except any that an order of spins or orbitals brings, so the crystal may be unstable against one.", "The values with spin–orbit coupling rest on a further run, with no atom moved and the spins started along c. All the others leave it out.", "The hull is built from a list of measured and predicted phases of these elements, in the same method. Most of those were relaxed by a learned potential and then loosely by DFT, which in a few left the potential's cell as it was.", "In our tests the cohesive energies of 22 transition metals missed by 0.4 eV per atom on average, and a compound carries its elements' errors in proportion.", "The states at the Fermi level are averaged over about 0.1 eV.", "The formation energy is relative to hcp Hf, ω-Ti (lower in r²SCAN than its usual form) and tetragonal In.", "Our list of phases has no other structure of this formula, so none was compared."], "caution": "Some of these results are doubtful; see the notes after them.", "values": {"formation_energy_eV_per_atom": -0.262, "energy_above_hull_meV_per_atom": 0, "cohesive_energy_eV_per_atom": 4.22, "band_gap_eV": 0.0, "states_at_fermi_level_per_eV_per_atom": 0.6, "unenhanced_sommerfeld_coefficient_mJ_per_K2_per_mol_of_atoms": 1.42, "density_g_per_cm3": 9.33, "volume_Å3_per_atom": 20.29, "magnetic_order": "antiferromagnetic", "kind_of_order_is_decided_in_this_method": true, "net_moment_μB_per_formula_unit": 0.0, "formation_energy_with_spin_orbit_eV_per_atom": -0.266, "band_gap_with_spin_orbit_eV": 0.0, "states_at_fermi_level_with_spin_orbit_per_eV_per_atom": 0.61, "dimensions_of_bonding": 3, "is_polar": false, "nearest_neighbours_Å": {"Hf–Ti": 3.05, "In–In": 3.05}, "neighbours": {"Hf": "4 Ti at 3.05 Å and 8 In at 3.07 Å [cuboctahedron]", "Ti": "4 Hf at 3.05 Å and 8 In at 3.07 Å [cuboctahedron]", "In": "4 In at 3.05 Å, 4 Hf at 3.07 Å and 4 Ti at 3.07 Å [cuboctahedron]"}, "lowest_mixture_of_other_formulas": [{"formula": "HfIn", "space_group": "P4/mmm", "share_of_atoms": 0.5, "formation_energy_eV_per_atom": -0.257, "structure_is_by_analogy": true}, {"formula": "TiIn", "space_group": "P4/mmm", "share_of_atoms": 0.5, "formation_energy_eV_per_atom": -0.263, "structure_is_from": "the Materials Project"}], "energy_above_that_mixture_meV_per_atom": -2}, "structure": {"cell": {"a": 4.306, "c": 4.377}, "sites": [["Hf", "1a", 0, 0, 0], ["Ti", "1c", 0.5, 0.5, 0], ["In", "2e", 0, 0.5, 0.5]], "relaxed_in": "r²SCAN", "before_relaxation": {"source": "a calculated one from the Alexandria database", "space_group": "P4/mmm", "cell": {"a": 4.324, "c": 4.372}, "sites": [["Hf", "1a", 0, 0, 0], ["Ti", "1c", 0.5, 0.5, 0], ["In", "2e", 0, 0.5, 0.5]]}}, "notes_on_the_results": {"notes": ["Only some starts reach its moments, and DFT often gives such a metal moments that the real one lacks, so this one's may not be real.", "In its magnetic order, a distortion strains the crystal by up to 0.2%, which is averaged out in the structure that is given."]}, "run_times": {"relaxation_and_ground_state": ["The learned potential PET-MAD, first guess at the structure, which DFT may not use (4 atoms): 14 s on 4 vCPUs (AMD EPYC).", "r²SCAN single point, 13 runs: from 5 s (4 atoms, 400 k-points, light settings) to 53 s (8 atoms, 192 k-points, spin-polarised, light settings) on 4 vCPUs (AMD EPYC), summing to 2.8 min.", "r²SCAN single point (8 atoms, 512 k-points, spin-polarised): 14 s on 16 vCPUs (AMD EPYC).", "r²SCAN relaxation, 2 runs (4 atoms, 432 k-points): 11 s (4 steps) and 12 s (5 steps) on 4 vCPUs (AMD EPYC).", "r²SCAN relaxation, 5 runs: from 11 s (4 atoms, 2,592 k-points, 5 steps) to 25 s (8 atoms, 512 k-points, spin-polarised, 4 steps) on 16 vCPUs (AMD EPYC), summing to 91 s.", "r²SCAN single point with band energies (8 atoms, 512 k-points, bands at 231 k-points, spin-polarised): 25 s on 16 vCPUs (AMD EPYC).", "r²SCAN single point with density of states (8 atoms, 128 k-points, 1,024-point k-mesh for the density of states, spin-polarised): 14 s on 16 vCPUs (AMD EPYC).", "r²SCAN+SOC single point with density of states (8 atoms, 128 k-points, 1,024-point k-mesh for the density of states): 26 s on 16 vCPUs (AMD EPYC).", "Together these used 59 vCPU-minutes."]}}